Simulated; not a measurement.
{"formula": "Y3Ni7Ga2", "space_group": "R-3m", "property": "relaxed structure and formation energy", "method": {"name": "r²SCAN", "program": "dft", "known_error": "On alloys and other crystals with few anions or none in our tests, it missed measured formation enthalpies by 0.05 eV per atom and volumes by 1.5% on average. Its competing phases and elements may have used any of our builds. Put on one zero, their energies agreed within 0.13 meV per atom in nine of ten, but about one magnetic run in fifty ended in another state."}, "notes": ["A learned potential took the relaxation's first steps, and DFT finished it. No distortion of lower symmetry was looked for, except any that an order of spins or orbitals brings, so the crystal may be unstable against one.", "The hull is built from a list of measured and predicted phases of these elements, in the same method. Most of those were relaxed by a learned potential and then loosely by DFT, which in a few left the potential's cell as it was.", "In our tests the cohesive energies of 22 transition metals missed by 0.4 eV per atom on average, and a compound carries its elements' errors in proportion.", "The states at the Fermi level are averaged over about 0.1 eV.", "A label such as Y1 counts that element's sites, in the structure's order.", "The formation energy is relative to hcp Y (ferromagnetic in r²SCAN, unlike the real metal; the moments lower that metal by about 40 meV per Y atom), ferromagnetic fcc Ni and α-Ga.", "Our list of phases has no other structure of this formula, so none was compared."], "structure": {"cell": {"a": 5.115, "c": 23.593}, "sites": [["Y", "3a", 0, 0, 0], ["Y", "6c", 0, 0, 0.1408], ["Ni", "3b", 0, 0, 0.5], ["Ni", "18h", 0.1645, 0.8355, 0.4153], ["Ga", "6c", 0, 0, 0.3319]], "relaxed_in": "r²SCAN", "before_relaxation": {"source": "a calculated one from the Alexandria database", "space_group": "R-3m", "cell": {"a": 5.164, "c": 23.838}, "sites": [["Y", "3a", 0, 0, 0], ["Y", "6c", 0, 0, 0.1408], ["Ni", "3b", 0, 0, 0.5], ["Ni", "18h", 0.1651, 0.8349, 0.4156], ["Ga", "6c", 0, 0, 0.3322]]}}, "values": {"formation_energy_eV_per_atom": -0.476, "energy_above_hull_meV_per_atom": 24, "cohesive_energy_eV_per_atom": 4.69, "band_gap_eV": 0.0, "states_at_fermi_level_per_eV_per_atom": 0.62, "unenhanced_sommerfeld_coefficient_mJ_per_K2_per_mol_of_atoms": 1.45, "density_g_per_cm3": 7.61, "volume_Å3_per_atom": 14.85, "magnetic_order": "none", "dimensions_of_bonding": 3, "is_polar": false, "nearest_neighbours_Å": {"Ni–Ga": 2.42, "Ni–Ni": 2.47, "Y–Ni": 2.91, "Y–Ga": 2.95}, "neighbours": {"Y1": "6 Ga at 2.95 Å, 12 Ni at 3.21 Å and 2 Y at 3.32 Å", "Y2": "12 Ni (6 at 2.91, 3 at 3.01 and 3 at 3.02 Å) and 4 Y (3 at 3.20 and 1 at 3.32 Å)", "Ni1": "6 Ni at 2.47 Å and 6 Y at 3.02 Å [icosahedron]", "Ni2": "2 Ga at 2.42 and 2.45 Å, 5 Ni (1 at 2.47, 2 at 2.52 and 2 at 2.59 Å) and 5 Y (2 at 2.91, 1 at 3.01 and 2 at 3.21 Å) [icosahedron]", "Ga": "6 Ni (3 at 2.42 and 3 at 2.45 Å), 3 Y at 2.95 Å and 3 Ga at 2.95 Å"}, "lowest_mixture_of_other_formulas": [{"formula": "Y3Ni6Ga2", "space_group": "Im-3m", "share_of_atoms": 0.733, "formation_energy_eV_per_atom": -0.524, "structure_is_from": "the Materials Project"}, {"formula": "YNi4Ga", "space_group": "Cmmm", "share_of_atoms": 0.2, "formation_energy_eV_per_atom": -0.466, "structure_is_by_analogy": true}, {"formula": "YNi3", "space_group": "R-3m", "share_of_atoms": 0.067, "formation_energy_eV_per_atom": -0.349, "structure_is_from": "the Materials Project"}], "energy_above_that_mixture_meV_per_atom": 24}, "notes_on_the_results": {"notes": ["The relaxed crystal is itself among the listed phases, one from Alexandria.", "No lower state came from starting with parallel or opposed spins."]}, "run_times": {"relaxation_and_ground_state": ["The learned potential PET-OMat, first guess at the structure, which DFT may not use (12 atoms): 10 s on 4 vCPUs (AMD EPYC).", "r²SCAN single point, 7 runs (12 atoms): from 5 s (196 k-points, light settings) to 29 s (196 k-points, spin-polarised, light settings) on 4 vCPUs, summing to 1.9 min.", "r²SCAN single point, 3 runs (24 atoms, spin-polarised, light settings): from 18 s (98 k-points) to 53 s (128 k-points) on 16 vCPUs, summing to 1.7 min.", "r²SCAN relaxation (12 atoms, 242 k-points, 6 steps): 11 s on 16 vCPUs (AMD EPYC).", "r²SCAN single point with band energies (12 atoms, 256 k-points, bands at 150 k-points): 8 s on 16 vCPUs (AMD EPYC).", "Together these used 40 vCPU-minutes."]}}